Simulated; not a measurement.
{"formula": "PaTc2Ga", "space_group": "P4/mmm", "property": "electric field gradients and quadrupole couplings", "method": {"name": "r²SCAN", "program": "dft", "known_error": "In our tests on 74 crystals, 83 quadrupole couplings of various elements lay typically 10% from the measured ones, and within 25% four times in five, though small ones can be far off."}, "notes": ["The gradients are for atoms at rest. Vzz is the tensor's principal value of largest size. A coupling is the size of eQVzz/h, for the isotope's tabulated quadrupole moment Q (Stone, IAEA, INDC(NDS)-0833, 2021).", "Spin–orbit coupling is left out, which can move the gradients at and beside Pa. In our tests it moved some heavy elements' by next to nothing, and Bi's in Bi₂Se₃ by over half.", "The remaining notes are on the crystal's structure and ground state.", "Few compounds of Pa have been made, so a missing competing phase is likelier than usual.", "DFT can miss strong correlation in the 5f bands of protactinium, so the real states at the Fermi level may be quite different."], "caution": "Some of these results are doubtful; see the notes after them.", "structure": {"cell": {"a": 4.374, "c": 3.517}, "sites": [["Pa", "1a", 0, 0, 0], ["Tc", "2e", 0, 0.5, 0.5], ["Ga", "1c", 0.5, 0.5, 0]], "relaxed_in": "r²SCAN", "starting_structure": "a calculated one from the Open Quantum Materials Database"}, "values": {"sites": {"Pa": {"Vzz_1e21_V_per_m2": null}, "Tc": {"Vzz_1e21_V_per_m2": -10.2, "asymmetry": 0.47, "isotope": "99Tc", "quadrupole_coupling_size_MHz": 31.9, "highest_NQR_line_MHz": 5.23}, "Ga": {"Vzz_1e21_V_per_m2": 2.97, "asymmetry": 0.0, "Vzz_axis": "along c", "isotope": "69Ga", "quadrupole_coupling_size_MHz": 12.3, "highest_NQR_line_MHz": 6.14}}}, "ground_state": {"method": "r²SCAN", "program": "dft", "energy_above_hull_meV_per_atom": 20, "magnetic_order": "none", "kind_of_order_is_decided_in_this_method": false}, "notes_on_the_results": {"notes": ["In 10²¹ V/m², Vzz comes out as +44.1 (asymmetry 0.00) at Pa. That isn't given as a value, since the f shell may be partly filled, and this calculation can't be relied on for which of its orbitals are filled.", "By Löwdin's projections, Ga's p orbital along the axis of Vzz holds 0.72 electrons, and the two across it 0.75 each on average. These counts move charge from anions to cations, so they compare only between sites with like neighbours, and to about 0.03 electron. In our tests an imbalance of under 0.2 electron followed the gradient poorly.", "At Tc, a coarser mesh of k-points may change the gradient by up to a quarter, or by 0.04 × 10²¹ V/m² where it is small.", "The remaining notes are on the crystal's structure and ground state.", "The magnetic order is undecided, since the lowest states are too close to rank with confidence."]}, "run_times": {"this_property": ["r²SCAN single point with electric field gradients (4 atoms, 14,256 k-points): 40 s on 16 vCPUs (Intel Xeon).", "r²SCAN single point with electric field gradients (4 atoms, 5,408 k-points): 23 s on 4 vCPUs (AMD EPYC).", "r²SCAN single point (4 atoms, 3,146 k-points): 17 s on 4 vCPUs (AMD EPYC).", "Together these used 13 vCPU-minutes."]}}